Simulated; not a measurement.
{"formula": "CdMnH2F8", "space_group": "C2/m", "property": "electric field gradients and quadrupole couplings", "method": {"name": "r²SCAN+U+rVV10 (U = 1.7 eV on Mn)", "program": "dft", "known_error": "In our tests on 74 crystals, none a known magnet or with a U, 83 quadrupole couplings lay typically 10% from the measured ones, but small ones can be far off, and in four salts with nearly degenerate d orbitals Fe's Mössbauer splittings were mostly 1.6 to 3 times too large."}, "notes": ["The gradients are for atoms at rest. Vzz is the tensor's principal value of largest size. A coupling is the size of eQVzz/h, for the isotope's tabulated quadrupole moment Q (Stone, IAEA, INDC(NDS)-0833, 2021). A site's number counts its element's sites in the structure's order.", "The gradients are those of the magnetic state, whose order, uneven filling of the orbitals or slight distortion can give a site a gradient or an asymmetry that the structure's symmetry forbids. Where it makes a site's atoms differ, the largest is given. An NQR line leaves out the hyperfine field of that order, which would split it.", "Our tests had no ²H.", "The remaining notes are on the crystal's structure and ground state.", "In our tests on five chlorides and bromides, the gap in r²SCAN with a U was up to 1.5 eV too narrow. We have tested no fluoride, whose gap may be several eV too narrow.", "r²SCAN+U+rVV10 can choose the wrong magnetic order, or give one to a crystal that really has none."], "caution": "The crystal's structure or ground state is in some doubt; see the notes after the results.", "values": {"sites": {"Cd": {"Vzz_1e21_V_per_m2": -10.3, "asymmetry": 0.11}, "Mn": {"Vzz_1e21_V_per_m2": -2.38, "asymmetry": 0.35, "Vzz_axis": "towards a neighbouring F", "isotope": "55Mn", "quadrupole_coupling_size_MHz": 19.0, "highest_NQR_line_MHz": 5.57}, "H": {"Vzz_1e21_V_per_m2": 2.34, "asymmetry": 0.06, "isotope": "2H", "quadrupole_coupling_size_MHz": 0.162, "highest_NQR_line_MHz": 0.124}, "F1": {"Vzz_1e21_V_per_m2": 13.3, "asymmetry": 0.55}, "F2": {"Vzz_1e21_V_per_m2": 17.4, "asymmetry": 0.34}, "F3": {"Vzz_1e21_V_per_m2": 12.5, "asymmetry": 0.53}}}, "structure": {"cell": {"a": 7.986, "b": 5.511, "c": 6.376, "beta": 94.32}, "sites": [["Cd", "2a", 0, 0, 0], ["Mn", "2c", 0, 0, 0.5], ["H", "4i", 0.2767, 0, 0.7724], ["F", "4i", 0.2252, 0, 0.5496], ["F", "4i", 0.2793, 0, 0.9278], ["F", "8j", 0.0121, 0.2243, 0.2926]], "relaxed_in": "r²SCAN+U+rVV10 (U = 1.7 eV on Mn)", "starting_structure": "a calculated one from the Alexandria database"}, "ground_state": {"method": "r²SCAN+U+rVV10", "program": "dft", "energy_above_hull_meV_per_atom": 60, "magnetic_order": "ferromagnetic", "kind_of_order_is_decided_in_this_method": false}, "notes_on_the_results": {"notes": ["By Löwdin's projections, Mn's d orbitals hold 4.75 electrons, and dxy + dx²−y² − (dxz + dyz)/2 − dz² is −0.04, with z along the axis of Vzz. These counts move charge from anions to cations, so they compare only between sites with like neighbours, and to about 0.03 electron. A positive imbalance makes Vzz more positive, but uneven p orbitals, which aren't counted, often outweigh it.", "The remaining notes are on the crystal's structure and ground state.", "The magnetic order is undecided, since the lowest states are too close to rank with confidence.", "The gap depends on the order: in r²SCAN+U+rVV10 and on the same k-points, another state, with opposed spins and no net moment, has a gap that is 0.27 eV wider."]}, "run_times": {"this_property": ["r²SCAN+U+rVV10 single point with electric field gradients (12 atoms, 288 k-points, spin-polarised): 30 s on 16 vCPUs (Intel Xeon).", "r²SCAN+U+rVV10 single point (12 atoms, 288 k-points, spin-polarised): 30 s on 16 vCPUs (Intel Xeon).", "Together these used 16 vCPU-minutes."]}}